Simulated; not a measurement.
{"formula": "BaCuZnGe2", "space_group": "I-4m2", "property": "Bader charges", "method": {"name": "r²SCAN, with Bader's analysis of the density", "program": "our DFT code", "known_error": "In our tests on over 100 crystals, our DFT code's and VASP's mean charges of an element differed by 0.01 e in the median, and by about 0.3 e at most, in perchlorates, where our DFT code's match a calculation with all the electrons."}, "notes": ["A Bader charge is not an oxidation state: in a salt it's usually smaller, and in an alloy it also counts how the atoms share the space.", "Our own script averages the atoms' charges, and gives any maximum of the density on a bond between two like atoms of a non-metal or metalloid to those atoms.", "Electrons between the atoms, as in an electride, count as an atom's unless the density has a maximum there."], "values": {"mean_charges_e": {"Ba": 1.23, "Cu": -0.11, "Zn": 0.16, "Ge": -0.64}, "mean_basin_volumes_Å3": {"Ba": 24.8, "Cu": 16.4, "Zn": 16.1, "Ge": 23.1}}, "structure": {"cell": {"a": 4.428, "c": 10.558}, "sites": [["Ba", "2a", 0, 0, 0], ["Cu", "2c", 0, 0.5, 0.25], ["Zn", "2d", 0, 0.5, 0.75], ["Ge", "4e", 0, 0, 0.3743]], "relaxed_in": "r²SCAN", "starting_structure": "a calculated one from the Alexandria database"}, "ground_state": {"method": "r²SCAN", "program": "our DFT code", "energy_above_hull_meV_per_atom": 29, "magnetic_order": "none"}, "run_times": {"this_property": ["Our DFT code, r²SCAN single point with Bader charges (5 atoms, 864 k-points): 23 s on 4 vCPUs (AMD EPYC)."]}}